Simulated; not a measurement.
{"formula": "CaGdNi2Zn", "space_group": "Imm2", "property": "Mössbauer parameters", "of": {"nucleus": "155Gd"}, "method": {"name": "r²SCAN", "program": "dft", "known_error": "In our tests its isomer shifts missed 17 measured ones by 0.02 mm/s on average, of a range of 0.7."}, "notes": ["The parameters are for atoms at rest. Velocities are for the γ ray of 86.5 keV. The coupling is eQVzz, for the ground level's tabulated quadrupole moment Q of +1270 mb (Stone, IAEA, INDC(NDS)-0833, 2021).", "The isomer shift is against a source in SmPd₃, from the density at the nucleus by a straight line that is fitted to the measured shifts of 17 sites. Thirteen of those sites are in closely related silicides, and none is in an oxide. In our tests on three metals, Vzz was 0.4 to 1.6 times the measured one.", "Spin–orbit coupling is left out, which can move the gradients at and beside Gd. In our tests it moved some heavy elements' by next to nothing, and Bi's in Bi₂Se₃ by over half.", "The gradients are those of the magnetic state, whose order, uneven filling of the orbitals or slight distortion can give a site a gradient or an asymmetry that the structure's symmetry forbids.", "The remaining notes are on the crystal's structure and ground state.", "r²SCAN can choose the wrong magnetic order in a metal."], "structure": {"cell": {"a": 4.114, "b": 5.377, "c": 8.425}, "sites": [["Ca", "2a", 0, 0, 0], ["Gd", "2a", 0, 0, 0.3982], ["Ni", "4d", 0, 0.2623, 0.7026], ["Zn", "2b", 0, 0.5, 0.1972]], "relaxed_in": "r²SCAN", "starting_structure": "a calculated one from the Open Quantum Materials Database"}, "values": {"sites": {"Gd": {"isomer_shift_mm_per_s": 0.09, "quadrupole_coupling_mm_per_s": 5.45, "Vzz_1e21_V_per_m2": 12.4, "asymmetry": 0.42, "Vzz_axis": "along b"}}}, "ground_state": {"method": "r²SCAN", "program": "dft", "energy_above_hull_meV_per_atom": 31, "magnetic_order": "antiferromagnetic"}, "notes_on_the_results": {"notes": ["No hyperfine field is given, since in our tests at Eu and Gd its contact part was 3 to 8 times the whole measured field."]}, "run_times": {"this_property": ["r²SCAN single point with electric field gradients, 2 runs (20 atoms, spin-polarised): 3.7 min (243 k-points) and 5.8 min (512 k-points) on 16 vCPUs (Intel Xeon)."]}}